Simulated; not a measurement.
{"material": "amorphous Mn₇₁B₂₉", "nominal_atomic_percent": {"B": 29.0, "Mn": 71.0}, "how_its_cells_were_made": "The learned potential PET-OMat-S 1.0 cooled 4 melts of about 100 atoms (starting temperature 2200 to 2300 K) at 62 to 65 K/ps, with its pressure corrected to DFT's, to 45% of their starting temperature, and then to 300 K in a few ps. VASP, in r²SCAN at one k-point, with collinear spin from a ferromagnetic start, then relaxed each glass's atoms and volume at 0 K. So fast a quench leaves more disorder than a real glass has, and the composition may really crystallise or unmix.", "cell": "Number 2 of 2. One cell's values scatter about the glass's.", "atoms_in_the_cell": {"B": 29, "Mn": 71}, "structure": {"method": "A learned potential's quench, relaxed in r²SCAN by VASP.", "cubic_cell_side_angstrom": 10.348, "positions_angstrom": {"B": [[7.39, 6.03, 3.26], [2.04, 6.44, 8.32], [5.18, 2.41, 4.21], [2.26, 7.88, 0.28], [3.7, 3.89, 0.52], [3.74, 2.49, 7.9], [7.61, 8.11, 7.01], [0.11, 7.2, 5.25], [10.33, 0.32, 2.5], [5.34, 6.27, 9.45], [8.23, 3.4, 0.71], [6.59, 8.94, 0.15], [4.76, 9.79, 4.8], [4.91, 10.32, 8.37], [1.23, 9.21, 8.0], [9.11, 3.25, 2.31], [9.39, 7.17, 0.65], [7.35, 7.78, 3.69], [8.76, 6.57, 7.61], [8.31, 9.66, 7.57], [0.18, 2.13, 2.22], [2.66, 7.22, 1.8], [6.3, 4.24, 7.37], [1.52, 9.41, 9.82], [5.02, 9.73, 10.03], [1.9, 10.23, 2.76], [1.19, 5.04, 9.42], [1.97, 4.4, 0.68], [10.1, 5.54, 4.71]], "Mn": [[6.27, 5.46, 5.48], [8.32, 9.74, 2.92], [8.62, 5.2, 1.59], [4.47, 3.88, 6.29], [4.42, 1.34, 5.97], [3.14, 5.92, 10.07], [2.31, 2.95, 9.49], [6.33, 10.08, 6.81], [5.32, 6.73, 3.04], [8.52, 2.36, 9.17], [3.21, 5.18, 2.38], [3.2, 3.17, 4.14], [1.89, 4.88, 5.16], [8.15, 7.95, 9.14], [8.74, 1.39, 1.25], [3.92, 0.76, 3.29], [5.99, 2.22, 7.92], [0.61, 4.21, 3.03], [8.27, 9.32, 5.31], [2.36, 2.55, 1.75], [8.38, 1.38, 6.74], [6.52, 0.67, 4.36], [4.73, 4.16, 8.97], [4.17, 6.42, 7.63], [2.55, 4.5, 7.68], [5.71, 8.31, 8.65], [6.0, 7.96, 5.46], [0.93, 0.89, 0.53], [1.47, 6.77, 3.64], [4.32, 1.48, 9.95], [0.31, 5.73, 6.98], [7.1, 0.19, 9.23], [5.56, 5.14, 1.03], [10.21, 3.34, 5.56], [9.92, 10.3, 8.88], [3.16, 9.88, 0.95], [9.05, 1.64, 3.97], [0.89, 6.16, 1.08], [3.3, 8.54, 3.39], [5.55, 4.38, 3.61], [2.16, 2.42, 6.43], [3.83, 6.32, 5.01], [3.14, 8.38, 8.87], [8.41, 6.7, 5.46], [9.45, 5.53, 9.43], [7.17, 4.7, 9.47], [4.11, 8.91, 6.73], [6.7, 6.32, 7.66], [0.57, 7.58, 9.28], [7.09, 2.64, 2.72], [4.72, 7.75, 0.67], [2.56, 10.04, 5.36], [8.41, 4.44, 4.06], [8.83, 9.35, 0.63], [0.08, 3.46, 0.49], [7.27, 7.37, 1.39], [4.76, 2.7, 2.0], [1.92, 7.69, 6.54], [9.36, 7.18, 3.05], [6.16, 0.41, 1.34], [5.77, 9.05, 3.01], [6.79, 2.97, 5.47], [0.42, 0.5, 6.47], [8.38, 4.41, 7.06], [9.86, 8.35, 7.01], [2.62, 0.51, 8.24], [0.36, 9.19, 4.26], [0.83, 8.71, 1.64], [6.38, 2.66, 0.2], [0.24, 3.21, 8.08], [1.29, 1.51, 3.98]]}}, "density": {"method": "The volume that VASP's r²SCAN gave after the learned potential's quench.", "known_error": "Against 31 measured amorphous metals it was 3% high on average, and its root-mean-square error in a change was 9%.", "g_per_cm3": 6.31}}